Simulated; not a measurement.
{"formula": "MnCoIr6", "space_group": "P4/mmm", "property": "magnetic moments under pressure", "method": {"name": "r²SCAN, from cells of slightly less and more volume with the shape and atoms relaxed, at 0 K", "program": "dft", "known_error": "In our tests of r²SCAN on three strongly magnetic metals, the net moment's fall with pressure was within 12% of the measured one in two of them, but three times too small in YFe₂, and in 29 crystals whose d ln m/d ln V was 1 or more, another meta-GGA found no magnetic order in half, and typically differed by a factor of two in the rest."}, "notes": ["The values leave out spin–orbit coupling.", "The remaining notes are on the crystal's structure and ground state.", "r²SCAN puts the magnetic metals Cr, Fe and Co too low in energy beside many of their compounds, so one that has been made can seem unstable, most of all where that element is among its competing phases.", "r²SCAN can give a metal moments that are too large, or that the real one lacks, and can choose the wrong order."], "values": {"log_moment_slope_with_log_volume": 1.37, "hydrostatic_bulk_modulus_GPa": 298}, "structure": {"cell": {"a": 5.383, "c": 3.793}, "sites": [["Mn", "1a", 0, 0, 0], ["Co", "1c", 0.5, 0.5, 0], ["Ir", "2f", 0, 0.5, 0], ["Ir", "4k", 0.2529, 0.2529, 0.5]], "relaxed_in": "r²SCAN", "starting_structure": "a calculated one from the Alexandria database"}, "ground_state": {"method": "r²SCAN", "program": "dft", "energy_above_hull_meV_per_atom": 35, "magnetic_order": "ferrimagnetic"}, "notes_on_the_results": {"notes": ["With 2% less and more volume (steps of 0.02 in ln V), and the shape and atoms relaxed, in the same magnetic order, the pressure changes by +6.25 and −5.66 GPa, which is a bulk modulus of 298 GPa. Each 1% of volume changes a by 0.34% and c by 0.32%.", "The integral of the spin density's size, which is 0.98 μB per atom, changes by −2.81% when squeezed and by +2.66% when stretched, so d ln m/d ln V is 1.37. The net moment changes by −0.009 and +0.006 μB per formula unit."]}, "run_times": {"this_property": ["r²SCAN relaxation in a fixed cell, 5 runs (8 atoms, 784 k-points, spin-polarised): from 15 s (1 step) to 23 s (3 steps) on 16 vCPUs (AMD EPYC), summing to 96 s."]}}